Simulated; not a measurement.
{"formula": "Sc2Mo3O12", "space_group": "Pbcn", "property": "Raman spectrum", "method": {"name": "harmonic modes at Γ, from force constants, Born charges and Raman tensors by perturbation theory in r²SCAN, with Placzek's formula for a powder's areas at 532 nm and 300 K, off resonance", "program": "The DFT code, with our own scripts for the modes, their symmetries and their areas", "known_error": "In our tests on 40 insulators, half of 110 measured Raman lines were met within 1.4%, and nine in ten within 7%; the line of largest area was the one that is measured strongest in 8 of 10 crystals (whose spectra we took from memory), and no efficiency was set against a measured one."}, "notes": ["Strongest means of largest area. Widths aren't calculated, and a narrow line may stand taller.", "Only a few kinds of bond are examined in naming a mode's motion, so it may also stretch others.", "The remaining notes are on the crystal's structure and ground state.", "In a wide-gap oxide of Ti, V, Nb, Ta, Mo or W, the gap in r²SCAN is typically 0 to 15% below the measured edge of absorption, by our tests."], "caution": "Some of these results are doubtful; see the notes after them.", "structure": {"cell": {"a": 13.296, "b": 9.591, "c": 9.686}, "sites": [["Sc", "8d", 0.119, 0.2492, 0.0349], ["Mo", "4c", 0, 0.9753, 0.25], ["Mo", "8d", 0.1447, 0.3968, 0.3804], ["O", "8d", 0.0275, 0.3231, 0.4225], ["O", "8d", 0.0592, 0.13, 0.8749], ["O", "8d", 0.0909, 0.0824, 0.1706], ["O", "8d", 0.1402, 0.4216, 0.9074], ["O", "8d", 0.1709, 0.3638, 0.2049], ["O", "8d", 0.2386, 0.3226, 0.4859]], "relaxed_in": "r²SCAN", "starting_structure": "a calculated one from the Materials Project"}, "values": {"lines_allowed_by_symmetry": 102, "strongest_line_cm-1": 999, "strongest_line_percent_of_area": 17, "strongest_line_efficiency_1e-9_per_cm_per_sr": 180, "total_efficiency_1e-9_per_cm_per_sr": 1000, "lines": [{"frequency_cm-1": 27, "symmetry": "B1g", "area_percent_of_strongest": null, "kinetic_energy_and_motion": "O 87%; turns MoO₄ groups"}, {"frequency_cm-1": 42, "symmetry": "B3g", "area_percent_of_strongest": null, "kinetic_energy_and_motion": "O 65%, Mo 29%"}, {"frequency_cm-1": 49, "symmetry": "Ag", "area_percent_of_strongest": null, "kinetic_energy_and_motion": "O 61%, Mo 35%; shifts MoO₄ groups"}, {"frequency_cm-1": 56, "symmetry": "B3g", "area_percent_of_strongest": "<1", "kinetic_energy_and_motion": "O 64%, Mo 25%"}, {"frequency_cm-1": 57, "symmetry": "B1g", "area_percent_of_strongest": "<1", "kinetic_energy_and_motion": "O 58%, Mo 35%"}, {"frequency_cm-1": 62, "symmetry": "B2g", "area_percent_of_strongest": "<1", "kinetic_energy_and_motion": "O 52%, Mo 44%; shifts MoO₄ groups"}, {"frequency_cm-1": 66, "symmetry": "B1g", "area_percent_of_strongest": "<1", "kinetic_energy_and_motion": "O 88%; turns MoO₄ groups"}, {"frequency_cm-1": 71, "symmetry": "B2g", "area_percent_of_strongest": 2, "kinetic_energy_and_motion": "O 92%; turns MoO₄ groups"}, {"frequency_cm-1": 71, "symmetry": "B3g", "area_percent_of_strongest": "<1", "kinetic_energy_and_motion": "O 80%, Mo 16%; turns MoO₄ groups"}, {"frequency_cm-1": 77, "symmetry": "B3g", "area_percent_of_strongest": "<1", "kinetic_energy_and_motion": "O 46%, Mo 42%; shifts MoO₄ groups"}, {"frequency_cm-1": 83, "symmetry": "Ag", "area_percent_of_strongest": 4, "kinetic_energy_and_motion": "O 60%, Mo 37%; shifts MoO₄ groups"}, {"frequency_cm-1": 86, "symmetry": "B1g", "area_percent_of_strongest": "<1", "kinetic_energy_and_motion": "Mo 52%, O 42%; shifts MoO₄ groups"}, {"frequency_cm-1": 88, "symmetry": "B2g", "area_percent_of_strongest": "<1", "kinetic_energy_and_motion": "O 82%; turns MoO₄ groups"}, {"frequency_cm-1": 93, "symmetry": "B3g", "area_percent_of_strongest": 2, "kinetic_energy_and_motion": "Mo 49%, O 46%; shifts MoO₄ groups"}, {"frequency_cm-1": 94, "symmetry": "Ag", "area_percent_of_strongest": 2, "kinetic_energy_and_motion": "O 57%, Mo 22%, Sc 20%"}, {"frequency_cm-1": 102, "symmetry": "Ag", "area_percent_of_strongest": 6, "kinetic_energy_and_motion": "O 48%, Mo 30%, Sc 22%"}, {"frequency_cm-1": 104, "symmetry": "B1g", "area_percent_of_strongest": "<1", "kinetic_energy_and_motion": "O 61%, Mo 32%"}, {"frequency_cm-1": 105, "symmetry": "B2g", "area_percent_of_strongest": "<1", "kinetic_energy_and_motion": "Mo 47%, O 44%; shifts MoO₄ groups"}, {"frequency_cm-1": 108, "symmetry": "B3g", "area_percent_of_strongest": "<1", "kinetic_energy_and_motion": "Mo 45%, O 45%; shifts MoO₄ groups"}, {"frequency_cm-1": 110, "symmetry": "B2g", "area_percent_of_strongest": "<1", "kinetic_energy_and_motion": "Mo 47%, O 42%; shifts MoO₄ groups"}, {"frequency_cm-1": 112, "symmetry": "Ag", "area_percent_of_strongest": 3, "kinetic_energy_and_motion": "Mo 49%, O 46%; shifts MoO₄ groups"}, {"frequency_cm-1": 115, "symmetry": "B1g", "area_percent_of_strongest": "<1", "kinetic_energy_and_motion": "O 41%, Mo 37%, Sc 22%"}, {"frequency_cm-1": 124, "symmetry": "Ag", "area_percent_of_strongest": 3, "kinetic_energy_and_motion": "O 73%, Mo 23%; turns MoO₄ groups"}, {"frequency_cm-1": 131, "symmetry": "B1g", "area_percent_of_strongest": "<1", "kinetic_energy_and_motion": "O 71%, Mo 25%"}, {"frequency_cm-1": 136, "symmetry": "B2g", "area_percent_of_strongest": "<1", "kinetic_energy_and_motion": "O 90%; turns MoO₄ groups"}, {"frequency_cm-1": 142, "symmetry": "B3g", "area_percent_of_strongest": "<1", "kinetic_energy_and_motion": "O 77%, Mo 15%; turns MoO₄ groups"}, {"frequency_cm-1": 150, "symmetry": "B3g", "area_percent_of_strongest": 1, "kinetic_energy_and_motion": "O 76%, Mo 22%; turns MoO₄ groups"}, {"frequency_cm-1": 156, "symmetry": "B1g", "area_percent_of_strongest": 3, "kinetic_energy_and_motion": "Mo 51%, O 48%; shifts MoO₄ groups"}, {"frequency_cm-1": 160, "symmetry": "Ag", "area_percent_of_strongest": "<1", "kinetic_energy_and_motion": "O 88%; turns MoO₄ groups"}, {"frequency_cm-1": 169, "symmetry": "B3g", "area_percent_of_strongest": "<1", "kinetic_energy_and_motion": "O 76%, Mo 17%; turns MoO₄ groups"}, {"frequency_cm-1": 187, "symmetry": "B2g", "area_percent_of_strongest": "<1", "kinetic_energy_and_motion": "Mo 49%, O 44%; shifts MoO₄ groups"}, {"frequency_cm-1": 199, "symmetry": "B1g", "area_percent_of_strongest": "<1", "kinetic_energy_and_motion": "O 78%; turns MoO₄ groups"}, {"frequency_cm-1": 201, "symmetry": "Ag", "area_percent_of_strongest": 3, "kinetic_energy_and_motion": "O 74%, Mo 20%; turns MoO₄ groups"}, {"frequency_cm-1": 209, "symmetry": "B2g", "area_percent_of_strongest": 2, "kinetic_energy_and_motion": "O 72%, Mo 24%; turns MoO₄ groups"}, {"frequency_cm-1": 209, "symmetry": "B1g", "area_percent_of_strongest": 2, "kinetic_energy_and_motion": "O 72%, Mo 26%"}, {"frequency_cm-1": 218, "symmetry": "B3g", "area_percent_of_strongest": 2, "kinetic_energy_and_motion": "O 66%, Mo 26%"}, {"frequency_cm-1": 243, "symmetry": "B1g", "area_percent_of_strongest": "<1", "kinetic_energy_and_motion": "Sc 65%, O 33%"}, {"frequency_cm-1": 245, "symmetry": "B2g", "area_percent_of_strongest": "<1", "kinetic_energy_and_motion": "Sc 53%, O 37%"}, {"frequency_cm-1": 247, "symmetry": "B3g", "area_percent_of_strongest": 5, "kinetic_energy_and_motion": "Sc 56%, O 39%"}, {"frequency_cm-1": 257, "symmetry": "Ag", "area_percent_of_strongest": 7, "kinetic_energy_and_motion": "Sc 48%, O 46%"}, {"frequency_cm-1": 258, "symmetry": "B2g", "area_percent_of_strongest": "<1", "kinetic_energy_and_motion": "O 55%, Sc 41%"}, {"frequency_cm-1": 265, "symmetry": "B1g", "area_percent_of_strongest": "<1", "kinetic_energy_and_motion": "O 53%, Sc 41%"}, {"frequency_cm-1": 266, "symmetry": "B3g", "area_percent_of_strongest": 1, "kinetic_energy_and_motion": "O 49%, Sc 47%"}, {"frequency_cm-1": 269, "symmetry": "Ag", "area_percent_of_strongest": 1, "kinetic_energy_and_motion": "O 50%, Sc 41%"}, {"frequency_cm-1": 280, "symmetry": "Ag", "area_percent_of_strongest": 6, "kinetic_energy_and_motion": "O 61%, Sc 35%"}, {"frequency_cm-1": 284, "symmetry": "B3g", "area_percent_of_strongest": "<1", "kinetic_energy_and_motion": "Sc 47%, O 40%"}, {"frequency_cm-1": 285, "symmetry": "B1g", "area_percent_of_strongest": 3, "kinetic_energy_and_motion": "O 55%, Sc 36%"}, {"frequency_cm-1": 287, "symmetry": "B2g", "area_percent_of_strongest": "<1", "kinetic_energy_and_motion": "O 60%, Sc 31%; bends MoO₄ groups"}, {"frequency_cm-1": 299, "symmetry": "Ag", "area_percent_of_strongest": 2, "kinetic_energy_and_motion": "O 75%, Mo 17%; bends MoO₄ groups"}, {"frequency_cm-1": 303, "symmetry": "B1g", "area_percent_of_strongest": "<1", "kinetic_energy_and_motion": "O 68%, Mo 16%, Sc 16%; bends MoO₄ groups"}, {"frequency_cm-1": 303, "symmetry": "B3g", "area_percent_of_strongest": "<1", "kinetic_energy_and_motion": "O 75%, Mo 16%; bends MoO₄ groups"}, {"frequency_cm-1": 311, "symmetry": "Ag", "area_percent_of_strongest": "<1", "kinetic_energy_and_motion": "O 67%, Sc 21%; bends MoO₄ groups"}, {"frequency_cm-1": 314, "symmetry": "B2g", "area_percent_of_strongest": "<1", "kinetic_energy_and_motion": "O 66%, Mo 19%, Sc 15%; bends MoO₄ groups"}, {"frequency_cm-1": 316, "symmetry": "B3g", "area_percent_of_strongest": "<1", "kinetic_energy_and_motion": "O 70%, Mo 21%; bends MoO₄ groups"}, {"frequency_cm-1": 320, "symmetry": "B2g", "area_percent_of_strongest": 8, "kinetic_energy_and_motion": "O 85%; bends MoO₄ groups"}, {"frequency_cm-1": 324, "symmetry": "B1g", "area_percent_of_strongest": 3, "kinetic_energy_and_motion": "O 73%, Mo 24%; bends MoO₄ groups"}, {"frequency_cm-1": 324, "symmetry": "B3g", "area_percent_of_strongest": "<1", "kinetic_energy_and_motion": "O 74%, Mo 17%; bends MoO₄ groups"}, {"frequency_cm-1": 326, "symmetry": "Ag", "area_percent_of_strongest": 14, "kinetic_energy_and_motion": "O 77%, Sc 16%; bends MoO₄ groups"}, {"frequency_cm-1": 326, "symmetry": "B2g", "area_percent_of_strongest": 1, "kinetic_energy_and_motion": "O 89%; bends MoO₄ groups"}, {"frequency_cm-1": 327, "symmetry": "B1g", "area_percent_of_strongest": 12, "kinetic_energy_and_motion": "O 81%, Mo 15%; bends MoO₄ groups"}, {"frequency_cm-1": 332, "symmetry": "Ag", "area_percent_of_strongest": 4, "kinetic_energy_and_motion": "O 92%; bends MoO₄ groups"}, {"frequency_cm-1": 334, "symmetry": "B2g", "area_percent_of_strongest": "<1", "kinetic_energy_and_motion": "O 95%; bends MoO₄ groups"}, {"frequency_cm-1": 338, "symmetry": "B3g", "area_percent_of_strongest": "<1", "kinetic_energy_and_motion": "O 66%, Sc 21%; bends MoO₄ groups"}, {"frequency_cm-1": 340, "symmetry": "Ag", "area_percent_of_strongest": 5, "kinetic_energy_and_motion": "O 80%; bends MoO₄ groups"}, {"frequency_cm-1": 343, "symmetry": "B1g", "area_percent_of_strongest": 5, "kinetic_energy_and_motion": "O 83%; bends MoO₄ groups"}, {"frequency_cm-1": 346, "symmetry": "B2g", "area_percent_of_strongest": 2, "kinetic_energy_and_motion": "O 85%; bends MoO₄ groups"}, {"frequency_cm-1": 346, "symmetry": "B3g", "area_percent_of_strongest": 16, "kinetic_energy_and_motion": "O 90%; bends MoO₄ groups"}, {"frequency_cm-1": 358, "symmetry": "B2g", "area_percent_of_strongest": 8, "kinetic_energy_and_motion": "O 84%; bends MoO₄ groups"}, {"frequency_cm-1": 359, "symmetry": "Ag", "area_percent_of_strongest": 22, "kinetic_energy_and_motion": "O 78%; bends MoO₄ groups"}, {"frequency_cm-1": 361, "symmetry": "Ag", "area_percent_of_strongest": 3, "kinetic_energy_and_motion": "O 85%; bends MoO₄ groups"}, {"frequency_cm-1": 362, "symmetry": "B1g", "area_percent_of_strongest": "<1", "kinetic_energy_and_motion": "O 67%, Sc 24%; bends MoO₄ groups"}, {"frequency_cm-1": 367, "symmetry": "B3g", "area_percent_of_strongest": 24, "kinetic_energy_and_motion": "O 83%; bends MoO₄ groups"}, {"frequency_cm-1": 372, "symmetry": "B1g", "area_percent_of_strongest": "<1", "kinetic_energy_and_motion": "O 64%, Sc 25%; bends MoO₄ groups"}, {"frequency_cm-1": 385, "symmetry": "B1g", "area_percent_of_strongest": "<1", "kinetic_energy_and_motion": "O 78%; bends MoO₄ groups"}, {"frequency_cm-1": 386, "symmetry": "Ag", "area_percent_of_strongest": 11, "kinetic_energy_and_motion": "O 66%, Sc 27%; bends MoO₄ groups"}, {"frequency_cm-1": 387, "symmetry": "B2g", "area_percent_of_strongest": "<1", "kinetic_energy_and_motion": "O 51%, Sc 41%"}, {"frequency_cm-1": 405, "symmetry": "B3g", "area_percent_of_strongest": "<1", "kinetic_energy_and_motion": "O 71%, Sc 18%; bends MoO₄ groups"}, {"frequency_cm-1": 418, "symmetry": "B2g", "area_percent_of_strongest": 4, "kinetic_energy_and_motion": "O 56%, Sc 36%; bends MoO₄ groups"}, {"frequency_cm-1": 815, "symmetry": "Ag", "area_percent_of_strongest": 53, "kinetic_energy_and_motion": "O 79%, Mo 21%; stretches Mo–O antisymmetrically"}, {"frequency_cm-1": 816, "symmetry": "Ag", "area_percent_of_strongest": 40, "kinetic_energy_and_motion": "O 80%, Mo 20%; stretches Mo–O antisymmetrically"}, {"frequency_cm-1": 817, "symmetry": "B3g", "area_percent_of_strongest": 55, "kinetic_energy_and_motion": "O 80%, Mo 20%; stretches Mo–O antisymmetrically"}, {"frequency_cm-1": 818, "symmetry": "B1g", "area_percent_of_strongest": 36, "kinetic_energy_and_motion": "O 79%, Mo 21%; stretches Mo–O antisymmetrically"}, {"frequency_cm-1": 819, "symmetry": "B2g", "area_percent_of_strongest": 11, "kinetic_energy_and_motion": "O 80%, Mo 20%; stretches Mo–O antisymmetrically"}, {"frequency_cm-1": 823, "symmetry": "B1g", "area_percent_of_strongest": 1, "kinetic_energy_and_motion": "O 79%, Mo 20%; stretches Mo–O antisymmetrically"}, {"frequency_cm-1": 824, "symmetry": "B3g", "area_percent_of_strongest": "<1", "kinetic_energy_and_motion": "O 79%, Mo 21%; stretches Mo–O antisymmetrically"}, {"frequency_cm-1": 831, "symmetry": "Ag", "area_percent_of_strongest": 6, "kinetic_energy_and_motion": "O 79%, Mo 21%; stretches Mo–O antisymmetrically"}, {"frequency_cm-1": 831, "symmetry": "B3g", "area_percent_of_strongest": "<1", "kinetic_energy_and_motion": "O 79%, Mo 20%; stretches Mo–O antisymmetrically"}, {"frequency_cm-1": 831, "symmetry": "B1g", "area_percent_of_strongest": 10, "kinetic_energy_and_motion": "O 79%, Mo 21%; stretches Mo–O antisymmetrically"}, {"frequency_cm-1": 831, "symmetry": "B2g", "area_percent_of_strongest": 2, "kinetic_energy_and_motion": "O 79%, Mo 20%; stretches Mo–O antisymmetrically"}, {"frequency_cm-1": 835, "symmetry": "B2g", "area_percent_of_strongest": 4, "kinetic_energy_and_motion": "O 79%, Mo 21%; stretches Mo–O antisymmetrically"}, {"frequency_cm-1": 836, "symmetry": "B1g", "area_percent_of_strongest": "<1", "kinetic_energy_and_motion": "O 79%, Mo 21%; stretches Mo–O antisymmetrically"}, {"frequency_cm-1": 837, "symmetry": "B3g", "area_percent_of_strongest": 12, "kinetic_energy_and_motion": "O 79%, Mo 21%; stretches Mo–O antisymmetrically"}, {"frequency_cm-1": 841, "symmetry": "Ag", "area_percent_of_strongest": 5, "kinetic_energy_and_motion": "O 79%, Mo 21%; stretches Mo–O antisymmetrically"}, {"frequency_cm-1": 958, "symmetry": "B2g", "area_percent_of_strongest": 10, "kinetic_energy_and_motion": "O 86%; stretches Mo–O antisymmetrically"}, {"frequency_cm-1": 965, "symmetry": "B3g", "area_percent_of_strongest": 7, "kinetic_energy_and_motion": "O 93%; stretches Mo–O"}, {"frequency_cm-1": 976, "symmetry": "B1g", "area_percent_of_strongest": "<1", "kinetic_energy_and_motion": "O 98%; stretches Mo–O symmetrically"}, {"frequency_cm-1": 981, "symmetry": "Ag", "area_percent_of_strongest": 5, "kinetic_energy_and_motion": "O 99%; stretches Mo–O symmetrically"}, {"frequency_cm-1": 983, "symmetry": "B2g", "area_percent_of_strongest": "<1", "kinetic_energy_and_motion": "O 98%; stretches Mo–O symmetrically"}, {"frequency_cm-1": 998, "symmetry": "B2g", "area_percent_of_strongest": "<1", "kinetic_energy_and_motion": "O 97%; stretches Mo–O"}, {"frequency_cm-1": 999, "symmetry": "Ag", "area_percent_of_strongest": 100, "kinetic_energy_and_motion": "O 100%; stretches Mo–O symmetrically"}, {"frequency_cm-1": 1000, "symmetry": "B1g", "area_percent_of_strongest": "<1", "kinetic_energy_and_motion": "O 86%; stretches Mo–O antisymmetrically"}, {"frequency_cm-1": 1005, "symmetry": "B3g", "area_percent_of_strongest": "<1", "kinetic_energy_and_motion": "O 91%; stretches Mo–O"}], "optical_modes_by_where_symmetry_allows_them": {"Raman": "25Ag + 26B1g + 25B2g + 26B3g", "infrared": "25B1u + 24B2u + 25B3u", "neither Raman nor infrared": "25Au"}, "mean_electronic_permittivity": 3.18}, "ground_state": {"method": "r²SCAN", "program": "dft", "energy_above_hull_meV_per_atom": 0, "magnetic_order": "none"}, "notes_on_the_results": {"notes": ["Its lines under 50 cm⁻¹ aren't counted among the strongest, in the shares or in the efficiencies. They lie close to the laser's own line, and their areas go nearly as the inverse square of an unsure frequency. As calculated, and in percent of the strongest line above 50 cm⁻¹, those areas are 6 at 27, under 1 at 42 and 4 at 49 cm⁻¹.", "In the vibration at 999 cm⁻¹, with the largest move of an atom taken as 0.1 Å, the first-order changes of length include +0.07 to +0.10 Å for Mo–O (1.76 Å long) and −0.10 to −0.06 Å for Sc–O (2.07 to 2.11 Å long, and changing most at 2.08).", "For the three strongest lines above 50 cm⁻¹, the sites with at least 15% of the kinetic energy are: O2 (23%), O3 (18%), O6 (16%) and O1 (15%) in the Ag line at 999 cm⁻¹; O3 (34%) and O6 (24%) in the B3g line at 817 cm⁻¹; O5 (35%), O6 (34%) and Mo2 (21%) in the Ag line at 815 cm⁻¹. An element's sites are numbered in the structure's order.", "In its harmonic spectrum, by frozen waves, a mode at Γ or on the zone's boundary is too soft, beside the calculation's noise, to be sure of its frequency or that it's real."]}, "run_times": {"this_property": ["r²SCAN DFPT Γ-point phonons, permittivity and Born charges with their ground state (68 atoms, 8 k-points, further k-points of its own for the field's response): 12 s on one H100 GPU.", "r²SCAN DFPT Raman tensors and χ⁽²⁾ with their ground state (68 atoms, 2×2×2 k-mesh, further k-points of its own for the field's response): 5.6 min on 16 vCPUs (AMD EPYC).", "Together these used 90 vCPU-minutes and 12 s of an H100."]}}